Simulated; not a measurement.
{"formula": "Au2AgIn", "space_group": "Fm-3m", "property": "Bader charges", "method": {"name": "r²SCAN, with Bader's analysis of the density", "program": "our DFT code", "known_error": "In our tests on over 100 crystals, our DFT code's and VASP's mean charges of an element differed by 0.01 e in the median, and by about 0.3 e at most, in perchlorates, where our DFT code's match a calculation with all the electrons."}, "notes": ["A Bader charge is not an oxidation state: in a salt it's usually smaller, and in an alloy it also counts how the atoms share the space.", "Our own script averages the atoms' charges, and gives any maximum of the density on a bond between two like atoms of a non-metal or metalloid to those atoms.", "Electrons between the atoms, as in an electride, count as an atom's unless the density has a maximum there.", "The values leave out spin–orbit coupling."], "structure": {"cell": {"a": 6.659}, "sites": [["Au", "8c", 0.25, 0.25, 0.25], ["Ag", "4a", 0, 0, 0], ["In", "4b", 0.5, 0.5, 0.5]], "relaxed_in": "r²SCAN", "starting_structure": "a calculated one from the Alexandria database"}, "values": {"mean_charges_e": {"Au": -0.51, "Ag": 0.18, "In": 0.84}, "mean_basin_volumes_Å3": {"Au": 20.8, "Ag": 16.2, "In": 16.0}}, "ground_state": {"method": "r²SCAN", "program": "our DFT code", "energy_above_hull_meV_per_atom": 36, "magnetic_order": "none"}, "notes_on_the_results": {"notes": ["The remaining notes are on the crystal's structure and ground state.", "Another structure of this formula, one from Alexandria in space group Pmmn, lies 12 meV per atom below the crystal."]}, "run_times": {"this_property": ["Our DFT code, r²SCAN single point with Bader charges (4 atoms, 14×14×14 k-mesh): 14 s on 4 vCPUs (Intel Xeon)."]}}